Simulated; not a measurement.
{"pair": "C–Kr", "atomic_numbers": [6, 36], "series": ["Short-range repulsion between C and another atom", "Short-range repulsion between Kr and another atom"], "about": "The energy of two neutral atoms as they're pushed together, over that of the separate atoms in the same method. It sets how an ion scatters and slows in plasma etching, sputtering and implantation. Each value is that of the lowest electronic state found with the nuclei at rest. A real collision can be too fast to stay in that state, and can eject electrons, and in a solid the neighbours change the last few eV.", "method": "All-electron calculations in PySCF, spin-unrestricted, with scalar relativity (spin-free X2C), Gaussian nuclei, density fitting and no spin–orbit coupling. The basis is Dyall's uncontracted all-electron triple-zeta one, to which we added even-tempered diffuse functions, and d and f functions in its gaps. It has no counterpoise correction. Of the functionals, r²SCAN is the main one, and only ωB97M-V has a term for dispersion.", "search": "At each distance r²SCAN searched the spins and the numbers of filled σ, π, δ and φ orbitals, in the like double-zeta basis, with real orbitals and the symmetry C2v. It moved one electron at a time, tried the neighbouring distances' configurations and orbitals, and tried opposite spins on the two atoms. The other methods ranked up to twelve of its configurations within 2 eV of its lowest, in that basis. Its own lowest few and each of theirs were then run in the triple-zeta basis, where each method gives its lowest. They all start from r²SCAN's orbitals, so they can miss a state that it puts higher or lacks, as where Hartree–Fock would part the two spins further, or slide into another of the same symmetry. No solution's stability was tested, so one may be a saddle point, and too high. For each free atom, up to eight within 2 eV were run in every method. A d-block atom was also run from every high-spin filling of its s and d orbitals, and of their hybrids. Under about 100 eV, Hartree–Fock then made a like search of its own for the pair, and gives the lower of its two results. MP2 and CCSD(T) weren't run on that search's states.", "correlated_methods": "CCSD(T) is unrestricted MP2 in the triple-zeta basis, plus the difference between CCSD(T) and MP2 in the double-zeta one, without its highest empty orbitals. For the pair it's the lowest over the configurations that are lowest in r²SCAN, ωB97M-V or MP2. A run with an amplitude over 0.6 has broken down, and isn't counted, for the pair or for an atom. CCSD(T) also needs the same Hartree–Fock determinant in both bases. So under 100 eV it isn't given where a jump in the difference between their MP2 correlation energies suggests otherwise, as at about 0.2% of points. MP2 and CCSD(T) correlate the outer 32 of the 42 electrons, and are given only at distances where a gap still lies between those and the rest. In MP2 tests of four heavy pairs that freeze shallow shells, that raised the repulsion by up to 4% at 20 to 110 eV, and by up to 16% at a few eV.", "formulas": "ZBL, Kr–C and Molière aren't calculations of this pair. They're the general screened Coulomb formulas that simulators of sputtering and implantation use, with the last two on Firsov's screening length, as in SDTrimSP's manual (Mutzke et al., report IPP 2019-02).", "numerical_checks": "A sample of 89 pairs was searched again, about twice as widely. Atoms with open d shells are the hardest to search, and there is one such atom in 39 of those pairs, and two in 14. Of the sample's 1845 distances, the second search was over 0.05 eV lower at 5 (at worst by 0.08 eV, for Mg–La at 2.2 Å, or 4% of its energy of 2.11 eV), and the first at 4 (at worst by 0.12 eV, for Br–Zr at 2 Å, or 7.1% of its energy of -1.67 eV). At 24 test geometries of 12 pairs, a much finer grid, exact integrals on the same density, and dropping fewer nearly dependent functions each moved r²SCAN's repulsion by at most 0.004 eV, and at most 0.7%.", "lab_check": "This sort of pair hasn't been checked against measurements, which we have only for pairs of noble gases. Pairs of noble gases missed our check against 26 curves of 14 pairs, which were fitted to the scattering of fast beams between 1954 and 1974, and mostly come from one review (Leonas, Sov. Phys. Usp. 15, 266 (1973)). At the middles of those curves, from 0.4 to 78 eV, r²SCAN's closest approach is off by a mean 5.4% (the mark was 5%, the signed mean is +3.7% and the worst 13%), CCSD(T)'s by 5.4% and the ZBL formula's by 9.7%. In its changes between pairs, of a mean 0.61 Å, r²SCAN is off by 21% (the mark was a third), with the right sign in 219 of the 222 over 0.1 Å.", "free_atoms_in_r²SCAN": {"C": {"spin": 2, "highest_filled_level_eV": -6.57}, "Kr": {"spin": 0, "highest_filled_level_eV": -9.65}}, "energies_eV": [{"distance_Å": 0.125, "r²SCAN": 10187.1, "LDA": 10178.7, "PBE0": 10185.6, "ωB97M-V": 10187.9, "Hartree–Fock": 10191.4, "MP2": 10187.4, "CCSD(T)": 10187.7, "ZBL": 10281.3, "Kr–C": 10317.7, "Molière": 9877.4}, {"distance_Å": 0.15, "r²SCAN": 7341.8, "LDA": 7334.2, "PBE0": 7340.4, "ωB97M-V": 7342.4, "Hartree–Fock": 7345.2, "MP2": 7341.4, "CCSD(T)": 7341.6, "ZBL": 7468.1, "Kr–C": 7498.2, "Molière": 7189.7}, {"distance_Å": 0.2, "r²SCAN": 4224.9, "LDA": 4217.4, "PBE0": 4223.7, "ωB97M-V": 4225.1, "Hartree–Fock": 4227.8, "MP2": 4224.0, "CCSD(T)": 4224.3, "ZBL": 4329.1, "Kr–C": 4375.4, "Molière": 4221.2}, {"distance_Å": 0.25, "r²SCAN": 2711.9, "LDA": 2704.2, "PBE0": 2711.0, "ωB97M-V": 2712.5, "Hartree–Fock": 2716.8, "MP2": 2712.0, "CCSD(T)": 2712.4, "ZBL": 2723.4, "Kr–C": 2783.4, "Molière": 2721.7}, {"distance_Å": 0.3, "r²SCAN": 1859.0, "LDA": 1851.8, "PBE0": 1859.1, "ωB97M-V": 1860.6, "Hartree–Fock": 1867.4, "MP2": 1861.3, "CCSD(T)": 1862.1, "ZBL": 1809.6, "Kr–C": 1872.3, "Molière": 1870.8}, {"distance_Å": 0.35, "r²SCAN": 1288.4, "LDA": 1282.7, "PBE0": 1288.1, "ωB97M-V": 1289.7, "Hartree–Fock": 1293.7, "MP2": 1289.5, "CCSD(T)": 1290.2, "ZBL": 1251.8, "Kr–C": 1309.9, "Molière": 1346.1}, {"distance_Å": 0.4, "r²SCAN": 910.0, "LDA": 905.3, "PBE0": 909.8, "ωB97M-V": 910.9, "Hartree–Fock": 914.0, "MP2": 910.4, "CCSD(T)": 911.0, "ZBL": 893.6, "Kr–C": 943.8, "Molière": 1001.5}, {"distance_Å": 0.45, "r²SCAN": 658.6, "LDA": 654.5, "PBE0": 658.5, "ωB97M-V": 659.4, "Hartree–Fock": 662.3, "MP2": 659.0, "CCSD(T)": 659.4, "ZBL": 654.4, "Kr–C": 696.0, "Molière": 763.9}, {"distance_Å": 0.5, "r²SCAN": 488.8, "LDA": 484.8, "PBE0": 488.6, "ωB97M-V": 489.4, "Hartree–Fock": 492.3, "MP2": 489.0, "CCSD(T)": 489.4, "ZBL": 489.3, "Kr–C": 523.1, "Molière": 593.7}, {"distance_Å": 0.6, "r²SCAN": 288.1, "LDA": 284.8, "PBE0": 288.0, "ωB97M-V": 288.9, "Hartree–Fock": 291.7, "MP2": 288.5, "CCSD(T)": 289.0, "ZBL": 287.7, "Kr–C": 309.4, "Molière": 373.4}, {"distance_Å": 0.7, "r²SCAN": 180.5, "LDA": 177.5, "PBE0": 180.3, "ωB97M-V": 181.0, "Hartree–Fock": 183.9, "MP2": 180.6, "CCSD(T)": 181.2, "ZBL": 178.0, "Kr–C": 192.1, "Molière": 243.7}, {"distance_Å": 0.8, "r²SCAN": 114.3, "LDA": 111.7, "PBE0": 114.2, "ωB97M-V": 114.8, "Hartree–Fock": 117.5, "MP2": 114.4, "CCSD(T)": 115.0, "ZBL": 114.5, "Kr–C": 123.9, "Molière": 162.9}, {"distance_Å": 0.9, "r²SCAN": 71.75, "LDA": 69.45, "PBE0": 71.56, "ωB97M-V": 72.09, "Hartree–Fock": 74.6, "MP2": 71.82, "CCSD(T)": 72.33, "ZBL": 75.81, "Kr–C": 82.24, "Molière": 110.9}, {"distance_Å": 1.0, "r²SCAN": 44.61, "LDA": 42.66, "PBE0": 44.45, "ωB97M-V": 44.91, "Hartree–Fock": 47.15, "MP2": 44.72, "CCSD(T)": 45.16, "ZBL": 51.4, "Kr–C": 55.91, "Molière": 76.46}, {"distance_Å": 1.1, "r²SCAN": 27.65, "LDA": 26.0, "PBE0": 27.52, "ωB97M-V": 27.95, "Hartree–Fock": 29.94, "MP2": 27.81, "CCSD(T)": 28.19, "ZBL": 35.54, "Kr–C": 38.72, "Molière": 53.28}, {"distance_Å": 1.2, "r²SCAN": 17.17, "LDA": 15.76, "PBE0": 17.07, "ωB97M-V": 17.47, "Hartree–Fock": 19.25, "MP2": 17.38, "CCSD(T)": 17.7, "ZBL": 24.99, "Kr–C": 27.22, "Molière": 37.44}, {"distance_Å": 1.3, "r²SCAN": 10.71, "LDA": 9.491, "PBE0": 10.63, "ωB97M-V": 11.02, "Hartree–Fock": 12.62, "MP2": 10.96, "CCSD(T)": 11.23, "ZBL": 17.83, "Kr–C": 19.37, "Molière": 26.5}, {"distance_Å": 1.4, "r²SCAN": 6.712, "LDA": 5.642, "PBE0": 6.649, "ωB97M-V": 7.034, "Hartree–Fock": 8.482, "MP2": 6.995, "CCSD(T)": 7.225, "ZBL": 12.9, "Kr–C": 13.91, "Molière": 18.86}, {"distance_Å": 1.5, "r²SCAN": 4.213, "LDA": 3.262, "PBE0": 4.171, "ωB97M-V": 4.551, "Hartree–Fock": 5.875, "MP2": 4.53, "CCSD(T)": 4.725, "ZBL": 9.444, "Kr–C": 10.07, "Molière": 13.5}, {"distance_Å": 1.6, "r²SCAN": 2.633, "LDA": 1.777, "PBE0": 2.609, "ωB97M-V": 2.978, "Hartree–Fock": 4.194, "MP2": 2.976, "CCSD(T)": 3.139, "ZBL": 6.993, "Kr–C": 7.342, "Molière": 9.703}, {"distance_Å": 1.8, "r²SCAN": 0.957, "LDA": 0.254, "PBE0": 0.967, "ωB97M-V": 1.289, "Hartree–Fock": 2.295, "MP2": 1.331, "CCSD(T)": 1.431, "ZBL": 3.956, "Kr–C": 3.961, "Molière": 5.07}, {"distance_Å": 2.0, "r²SCAN": 0.241, "LDA": -0.326, "PBE0": 0.279, "ωB97M-V": 0.531, "Hartree–Fock": 1.312, "MP2": 0.608, "CCSD(T)": 0.659, "ZBL": 2.321, "Kr–C": 2.17, "Molière": 2.682}, {"distance_Å": 2.2, "r²SCAN": -0.045, "LDA": -0.493, "PBE0": 0.005, "ωB97M-V": 0.184, "Hartree–Fock": 0.751, "MP2": 0.265, "CCSD(T)": 0.291, "ZBL": 1.406, "Kr–C": 1.204, "Molière": 1.433}, {"distance_Å": 2.4, "r²SCAN": -0.131, "LDA": -0.478, "PBE0": -0.084, "ωB97M-V": 0.03, "Hartree–Fock": 0.422, "MP2": 0.096, "CCSD(T)": 0.112, "ZBL": 0.874, "Kr–C": 0.674, "Molière": 0.772}], "closest_approach": {"about": "The turning point of a head-on collision with that energy in the centre-of-mass frame, by interpolating each method's energies.", "values": [{"energy_eV": 1, "distance_Å": {"r²SCAN": 1.792, "LDA": 1.679, "PBE0": 1.794, "ωB97M-V": 1.859, "Hartree–Fock": 2.098, "MP2": 1.873, "CCSD(T)": 1.893, "ZBL": 2.342, "Kr–C": 2.264, "Molière": 2.316}, "formulas'_errors_in_%_of_r²SCAN's_distance": {"ZBL": 30.7, "Kr–C": 26.3, "Molière": 29.3}, "of_the_methods_but_Hartree–Fock": {"spread_in_%_of_r²SCAN's_distance": 12.0, "against_ZBL": "all stop the atoms closer together"}}, {"energy_eV": 3, "distance_Å": {"r²SCAN": 1.573, "LDA": 1.515, "PBE0": 1.571, "ωB97M-V": 1.598, "Hartree–Fock": 1.708, "MP2": 1.598, "CCSD(T)": 1.611, "ZBL": 1.902, "Kr–C": 1.892, "Molière": 1.965}, "formulas'_errors_in_%_of_r²SCAN's_distance": {"ZBL": 21.0, "Kr–C": 20.3, "Molière": 24.9}, "of_the_methods_but_Hartree–Fock": {"spread_in_%_of_r²SCAN's_distance": 6.1, "against_ZBL": "all stop the atoms closer together"}}, {"energy_eV": 10, "distance_Å": {"r²SCAN": 1.315, "LDA": 1.29, "PBE0": 1.313, "ωB97M-V": 1.321, "Hartree–Fock": 1.358, "MP2": 1.32, "CCSD(T)": 1.326, "ZBL": 1.481, "Kr–C": 1.502, "Molière": 1.591}, "formulas'_errors_in_%_of_r²SCAN's_distance": {"ZBL": 12.7, "Kr–C": 14.3, "Molière": 21.0}, "of_the_methods_but_Hartree–Fock": {"spread_in_%_of_r²SCAN's_distance": 2.8, "against_ZBL": "all stop the atoms closer together"}}, {"energy_eV": 30, "distance_Å": {"r²SCAN": 1.083, "LDA": 1.071, "PBE0": 1.082, "ωB97M-V": 1.085, "Hartree–Fock": 1.1, "MP2": 1.084, "CCSD(T)": 1.087, "ZBL": 1.148, "Kr–C": 1.172, "Molière": 1.264}, "formulas'_errors_in_%_of_r²SCAN's_distance": {"ZBL": 6.0, "Kr–C": 8.2, "Molière": 16.7}, "of_the_methods_but_Hartree–Fock": {"spread_in_%_of_r²SCAN's_distance": 1.4, "against_ZBL": "all stop the atoms closer together"}}, {"energy_eV": 100, "distance_Å": {"r²SCAN": 0.829, "LDA": 0.824, "PBE0": 0.829, "ωB97M-V": 0.83, "Hartree–Fock": 0.836, "MP2": 0.829, "CCSD(T)": 0.83, "ZBL": 0.832, "Kr–C": 0.851, "Molière": 0.927}, "formulas'_errors_in_%_of_r²SCAN's_distance": {"ZBL": 0.4, "Kr–C": 2.7, "Molière": 11.9}, "of_the_methods_but_Hartree–Fock": {"spread_in_%_of_r²SCAN's_distance": 0.8, "against_ZBL": "all stop the atoms closer together"}}, {"energy_eV": 300, "distance_Å": {"r²SCAN": 0.592, "LDA": 0.59, "PBE0": 0.592, "ωB97M-V": 0.592, "Hartree–Fock": 0.594, "MP2": 0.592, "CCSD(T)": 0.592, "ZBL": 0.592, "Kr–C": 0.606, "Molière": 0.65}, "formulas'_errors_in_%_of_r²SCAN's_distance": {"ZBL": 0.0, "Kr–C": 2.4, "Molière": 9.9}, "of_the_methods_but_Hartree–Fock": {"spread_in_%_of_r²SCAN's_distance": 0.5, "against_ZBL": "they disagree on the sign"}}, {"energy_eV": 1000, "distance_Å": {"r²SCAN": 0.3861, "LDA": 0.3854, "PBE0": 0.3861, "ωB97M-V": 0.3862, "Hartree–Fock": 0.3867, "MP2": 0.3862, "CCSD(T)": 0.3863, "ZBL": 0.3829, "Kr–C": 0.3909, "Molière": 0.4003}, "formulas'_errors_in_%_of_r²SCAN's_distance": {"ZBL": -0.8, "Kr–C": 1.2, "Molière": 3.7}, "of_the_methods_but_Hartree–Fock": {"spread_in_%_of_r²SCAN's_distance": 0.2, "against_ZBL": "all stop the atoms farther apart"}}, {"energy_eV": 3000, "distance_Å": {"r²SCAN": 0.2378, "LDA": 0.2375, "PBE0": 0.2378, "ωB97M-V": 0.2378, "Hartree–Fock": 0.238, "MP2": 0.2378, "CCSD(T)": 0.2378, "ZBL": 0.239, "Kr–C": 0.2412, "Molière": 0.2382}, "formulas'_errors_in_%_of_r²SCAN's_distance": {"ZBL": 0.5, "Kr–C": 1.4, "Molière": 0.1}, "of_the_methods_but_Hartree–Fock": {"spread_in_%_of_r²SCAN's_distance": 0.1, "against_ZBL": "all stop the atoms closer together"}}]}, "momentum_transfer_cross_section": {"about": "The classical scattering integral of 1 − cos θ over the impact area, at that energy in the centre-of-mass frame, by our own quadrature. A calculated curve counts only where it's positive, so the pair's attraction is left out. The nuclear stopping is the energy that the moving atom loses to one at rest, integrated over the impact area, and so is that area times half its loss in a head-on collision. It's for the elements' mean masses, and leaves out electronic stopping.", "values": [{"energy_eV": 100, "area_Å²": {"r²SCAN": 2.58, "LDA": 2.55, "PBE0": 2.58, "ωB97M-V": 2.58, "Hartree–Fock": 2.62, "MP2": 2.58, "CCSD(T)": 2.58, "ZBL": 2.68, "Kr–C": 2.81, "Molière": 3.32}, "formulas'_errors_in_%_of_r²SCAN's_area": {"ZBL": 3.8, "Kr–C": 8.8, "Molière": 28.7}, "nuclear_stopping": {"C on Kr": {"energy_in_the_laboratory_eV": 114, "eV_Å²": {"r²SCAN": 64.7, "ZBL": 67.1}}, "Kr on C": {"energy_in_the_laboratory_eV": 798, "eV_Å²": {"r²SCAN": 451.0, "ZBL": 468.0}}}}, {"energy_eV": 300, "area_Å²": {"r²SCAN": 1.43, "LDA": 1.42, "PBE0": 1.43, "ωB97M-V": 1.43, "Hartree–Fock": 1.44, "MP2": 1.43, "CCSD(T)": 1.43, "ZBL": 1.41, "Kr–C": 1.48, "Molière": 1.74}, "formulas'_errors_in_%_of_r²SCAN's_area": {"ZBL": -1.1, "Kr–C": 3.8, "Molière": 22.0}, "nuclear_stopping": {"C on Kr": {"energy_in_the_laboratory_eV": 343, "eV_Å²": {"r²SCAN": 107.0, "ZBL": 106.0}}, "Kr on C": {"energy_in_the_laboratory_eV": 2393, "eV_Å²": {"r²SCAN": 749.0, "ZBL": 741.0}}}}, {"energy_eV": 1000, "area_Å²": {"r²SCAN": 0.632, "LDA": 0.629, "PBE0": 0.632, "ωB97M-V": 0.632, "Hartree–Fock": 0.634, "MP2": 0.632, "CCSD(T)": 0.632, "ZBL": 0.625, "Kr–C": 0.655, "Molière": 0.721}, "formulas'_errors_in_%_of_r²SCAN's_area": {"ZBL": -1.0, "Kr–C": 3.7, "Molière": 14.1}, "nuclear_stopping": {"C on Kr": {"energy_in_the_laboratory_eV": 1143, "eV_Å²": {"r²SCAN": 158.0, "ZBL": 157.0}}, "Kr on C": {"energy_in_the_laboratory_eV": 7977, "eV_Å²": {"r²SCAN": 1110.0, "ZBL": 1090.0}}}}, {"energy_eV": 3000, "area_Å²": {"r²SCAN": 0.267, "LDA": 0.266, "PBE0": 0.267, "ωB97M-V": 0.267, "Hartree–Fock": 0.268, "MP2": 0.267, "CCSD(T)": 0.267, "ZBL": 0.263, "Kr–C": 0.271, "Molière": 0.275}, "formulas'_errors_in_%_of_r²SCAN's_area": {"ZBL": -1.6, "Kr–C": 1.6, "Molière": 2.9}, "nuclear_stopping": {"C on Kr": {"energy_in_the_laboratory_eV": 3430, "eV_Å²": {"r²SCAN": 201.0, "ZBL": 198.0}}, "Kr on C": {"energy_in_the_laboratory_eV": 23930, "eV_Å²": {"r²SCAN": 1400.0, "ZBL": 1380.0}}}}]}, "electronic_states": {"about": "In r²SCAN. The screening is the energy as a share of the bare nuclei's repulsion. The spin is the excess of electrons with one spin over those with the other, or 2S. Where S² is well over S(S + 1), the determinant mixes several spin states, and its spin needn't be the true ground state's. Other methods' spins are given where their lowest configuration's differs. A dipole is positive if the second atom's end is. The next configuration's energy is over the lowest's, and is given only where one that was run lies within 1 eV. It has to differ in its numbers of σ, π, δ or φ electrons, or of doubly filled orbitals.", "values": [{"distance_Å": 0.125, "screening": 0.409, "electrons": "19 σ, 19 π, 4 δ", "spin": 2, "S²": 2.01, "highest_filled_level_eV": -3.62, "dipole_D": 0.36, "spin_in_other_methods": {"Hartree–Fock": 4}, "next_configuration_eV": 0.19, "starts_tried": 18}, {"distance_Å": 0.15, "screening": 0.354, "electrons": "19 σ, 19 π, 4 δ", "spin": 2, "S²": 2.0, "highest_filled_level_eV": -3.57, "dipole_D": 0.16, "spin_in_other_methods": {"Hartree–Fock": 4}, "next_configuration_eV": 0.3, "starts_tried": 20}, {"distance_Å": 0.2, "screening": 0.272, "electrons": "18 σ, 20 π, 4 δ", "spin": 0, "S²": 0.0, "highest_filled_level_eV": -2.65, "dipole_D": -3.92, "spin_in_other_methods": {"Hartree–Fock": 4}, "next_configuration_eV": 0.01, "starts_tried": 18}, {"distance_Å": 0.25, "screening": 0.218, "electrons": "18 σ, 20 π, 4 δ", "spin": 0, "S²": 0.0, "highest_filled_level_eV": -2.98, "dipole_D": -3.21, "spin_in_other_methods": {"Hartree–Fock": 4}, "next_configuration_eV": 0.24, "starts_tried": 18}, {"distance_Å": 0.3, "screening": 0.179, "electrons": "19 σ, 19 π, 4 δ", "spin": 2, "S²": 2.0, "highest_filled_level_eV": -3.18, "dipole_D": -0.95, "spin_in_other_methods": {"LDA": 0, "ωB97M-V": 0, "MP2": 0, "CCSD(T)": 0}, "next_configuration_eV": 0.08, "starts_tried": 20}, {"distance_Å": 0.35, "screening": 0.145, "electrons": "20 σ, 18 π, 4 δ", "spin": 4, "S²": 6.0, "highest_filled_level_eV": -3.64, "dipole_D": -0.4, "next_configuration_eV": 0.57, "starts_tried": 16}, {"distance_Å": 0.4, "screening": 0.117, "electrons": "20 σ, 18 π, 4 δ", "spin": 4, "S²": 6.0, "highest_filled_level_eV": -3.47, "dipole_D": -0.22, "spin_in_other_methods": {"ωB97M-V": 2, "CCSD(T)": 2}, "next_configuration_eV": 0.1, "starts_tried": 19}, {"distance_Å": 0.45, "screening": 0.0953, "electrons": "19 σ, 19 π, 4 δ", "spin": 2, "S²": 2.0, "highest_filled_level_eV": -3.27, "dipole_D": -0.83, "spin_in_other_methods": {"LDA": 0, "ωB97M-V": 0, "MP2": 0}, "next_configuration_eV": 0.12, "starts_tried": 20}, {"distance_Å": 0.5, "screening": 0.0786, "electrons": "19 σ, 19 π, 4 δ", "spin": 2, "S²": 2.0, "highest_filled_level_eV": -3.23, "dipole_D": -1.29, "spin_in_other_methods": {"LDA": 0, "PBE0": 0, "ωB97M-V": 0, "MP2": 0, "CCSD(T)": 0}, "next_configuration_eV": 0.02, "starts_tried": 15}, {"distance_Å": 0.6, "screening": 0.0556, "electrons": "19 σ, 19 π, 4 δ", "spin": 2, "S²": 2.01, "highest_filled_level_eV": -3.08, "dipole_D": -1.89, "next_configuration_eV": 0.7, "starts_tried": 18}, {"distance_Å": 0.7, "screening": 0.0406, "electrons": "20 σ, 18 π, 4 δ", "spin": 2, "S²": 2.01, "highest_filled_level_eV": -3.86, "dipole_D": 0.73, "next_configuration_eV": 0.82, "starts_tried": 13}, {"distance_Å": 0.8, "screening": 0.0294, "electrons": "20 σ, 18 π, 4 δ", "spin": 2, "S²": 2.01, "highest_filled_level_eV": -4.48, "dipole_D": 1.57, "starts_tried": 10}, {"distance_Å": 0.9, "screening": 0.0208, "electrons": "20 σ, 18 π, 4 δ", "spin": 2, "S²": 2.01, "highest_filled_level_eV": -4.33, "dipole_D": 2.26, "starts_tried": 10}, {"distance_Å": 1.0, "screening": 0.0143, "electrons": "20 σ, 18 π, 4 δ", "spin": 2, "S²": 2.01, "highest_filled_level_eV": -4.34, "dipole_D": 2.89, "starts_tried": 9}, {"distance_Å": 1.1, "screening": 0.00978, "electrons": "20 σ, 18 π, 4 δ", "spin": 2, "S²": 2.01, "highest_filled_level_eV": -4.43, "dipole_D": 3.45, "starts_tried": 9}, {"distance_Å": 1.2, "screening": 0.00663, "electrons": "20 σ, 18 π, 4 δ", "spin": 2, "S²": 2.01, "highest_filled_level_eV": -4.53, "dipole_D": 3.88, "starts_tried": 9}, {"distance_Å": 1.3, "screening": 0.00448, "electrons": "20 σ, 18 π, 4 δ", "spin": 2, "S²": 2.01, "highest_filled_level_eV": -4.62, "dipole_D": 4.14, "starts_tried": 9}, {"distance_Å": 1.4, "screening": 0.00302, "electrons": "20 σ, 18 π, 4 δ", "spin": 2, "S²": 2.02, "highest_filled_level_eV": -4.71, "dipole_D": 4.25, "starts_tried": 8}, {"distance_Å": 1.5, "screening": 0.00203, "electrons": "20 σ, 18 π, 4 δ", "spin": 2, "S²": 2.02, "highest_filled_level_eV": -4.8, "dipole_D": 4.2, "starts_tried": 8}, {"distance_Å": 1.6, "screening": 0.00135, "electrons": "20 σ, 18 π, 4 δ", "spin": 2, "S²": 2.02, "highest_filled_level_eV": -4.9, "dipole_D": 4.04, "starts_tried": 8}, {"distance_Å": 1.8, "screening": 0.000554, "electrons": "20 σ, 18 π, 4 δ", "spin": 2, "S²": 2.01, "highest_filled_level_eV": -5.13, "dipole_D": 3.51, "starts_tried": 8}, {"distance_Å": 2.0, "screening": 0.000155, "electrons": "20 σ, 18 π, 4 δ", "spin": 2, "S²": 2.01, "highest_filled_level_eV": -5.38, "dipole_D": 2.88, "starts_tried": 9}, {"distance_Å": 2.2, "screening": -3.15e-05, "electrons": "20 σ, 18 π, 4 δ", "spin": 2, "S²": 2.01, "highest_filled_level_eV": -5.63, "dipole_D": 2.29, "starts_tried": 10}, {"distance_Å": 2.4, "screening": -0.000101, "electrons": "20 σ, 18 π, 4 δ", "spin": 2, "S²": 2.01, "highest_filled_level_eV": -5.85, "dipole_D": 1.76, "next_configuration_eV": 1.0, "starts_tried": 9}]}, "convergence_with_the_basis": [{"distance_Å": 0.25, "r²SCAN_eV": {"double_zeta": 2727.1, "triple_zeta": 2711.9, "quadruple_zeta": 2711.0}, "triple_over_quadruple_in_%": 0.0}, {"distance_Å": 0.6, "r²SCAN_eV": {"double_zeta": 290.2, "triple_zeta": 288.1, "quadruple_zeta": 287.8}, "triple_over_quadruple_in_%": 0.1}, {"distance_Å": 1.1, "r²SCAN_eV": {"double_zeta": 28.2, "triple_zeta": 27.65, "quadruple_zeta": 27.58}, "triple_over_quadruple_in_%": 0.3}, {"distance_Å": 1.6, "r²SCAN_eV": {"double_zeta": 2.707, "triple_zeta": 2.633, "quadruple_zeta": 2.618}, "triple_over_quadruple_in_%": 0.6}], "against_VASP": {"about": "How close VASP's PAW files can come. These are other runs than those above: r²SCAN without spin and with Fermi smearing of 0.3 eV, for the pair and its atoms, so that both codes treat spin and occupations alike. The values are free energies. VASP had its PBE-made files, a cubic box of 11 Å and the stated cutoff. Its error is against PySCF with all electrons, and includes those of its frozen cores, its overlapping spheres, its cutoff and its box, and that of PySCF's basis. The box's reached 3.5% in tests with Cs, at 3 eV. VASP's error is given as a percentage only where the all-electron repulsion is over 3 eV. A null is a run that didn't converge or finish, as VASP's may not where its spheres overlap far.", "values": [{"distance_Å": 0.7, "all_electrons_eV": 179.7, "VASP_eV": {"C and Kr at 400 eV": 175.0, "C_h_GW and Kr_GW at 900 eV": 166.4}, "error_in_%": {"C and Kr at 400 eV": -2.6, "C_h_GW and Kr_GW at 900 eV": -7.4}}, {"distance_Å": 0.8, "all_electrons_eV": 113.7, "VASP_eV": {"C and Kr at 400 eV": 113.6, "C_h_GW and Kr_GW at 900 eV": 109.3}, "error_in_%": {"C and Kr at 400 eV": -0.1, "C_h_GW and Kr_GW at 900 eV": -3.9}}, {"distance_Å": 0.9, "all_electrons_eV": 71.09, "VASP_eV": {"C and Kr at 400 eV": 72.0, "C_h_GW and Kr_GW at 900 eV": 69.77}, "error_in_%": {"C and Kr at 400 eV": 1.3, "C_h_GW and Kr_GW at 900 eV": -1.9}}, {"distance_Å": 1.0, "all_electrons_eV": 43.96, "VASP_eV": {"C and Kr at 400 eV": 44.89, "C_h_GW and Kr_GW at 900 eV": 43.5}, "error_in_%": {"C and Kr at 400 eV": 2.1, "C_h_GW and Kr_GW at 900 eV": -1.1}}, {"distance_Å": 1.1, "all_electrons_eV": 27.04, "VASP_eV": {"C and Kr at 400 eV": 27.75, "C_h_GW and Kr_GW at 900 eV": 26.78}, "error_in_%": {"C and Kr at 400 eV": 2.6, "C_h_GW and Kr_GW at 900 eV": -1.0}}, {"distance_Å": 1.2, "all_electrons_eV": 16.61, "VASP_eV": {"C and Kr at 400 eV": 17.11, "C_h_GW and Kr_GW at 900 eV": 16.46}, "error_in_%": {"C and Kr at 400 eV": 3.0, "C_h_GW and Kr_GW at 900 eV": -0.9}}, {"distance_Å": 1.3, "all_electrons_eV": 10.22, "VASP_eV": {"C and Kr at 400 eV": 10.56, "C_h_GW and Kr_GW at 900 eV": 10.15}, "error_in_%": {"C and Kr at 400 eV": 3.3, "C_h_GW and Kr_GW at 900 eV": -0.7}}, {"distance_Å": 1.4, "all_electrons_eV": 6.297, "VASP_eV": {"C and Kr at 400 eV": 6.531, "C_h_GW and Kr_GW at 900 eV": 6.27}, "error_in_%": {"C and Kr at 400 eV": 3.7, "C_h_GW and Kr_GW at 900 eV": -0.4}}, {"distance_Å": 1.5, "all_electrons_eV": 3.877, "VASP_eV": {"C and Kr at 400 eV": 4.04, "C_h_GW and Kr_GW at 900 eV": 3.868}, "error_in_%": {"C and Kr at 400 eV": 4.2, "C_h_GW and Kr_GW at 900 eV": -0.2}}, {"distance_Å": 1.6, "all_electrons_eV": 2.372, "VASP_eV": {"C and Kr at 400 eV": 2.484, "C_h_GW and Kr_GW at 900 eV": 2.369}}, {"distance_Å": 1.8, "all_electrons_eV": 0.837, "VASP_eV": {"C and Kr at 400 eV": 0.888, "C_h_GW and Kr_GW at 900 eV": 0.836}}]}, "run_times": ["a free atom's levels in PySCF, in r²SCAN and then Hartree–Fock, to choose its frozen core, 2 runs (1 atoms): 2 to 3 s each on 16 vCPUs (AMD EPYC, Intel Xeon).", "all-electron runs of a free atom in PySCF: a search of its configurations in r²SCAN, and then LDA, PBE0, ωB97M-V, Hartree–Fock, MP2 and CCSD(T), 2 runs (1 atoms): 6 to 20 s each on 16 vCPUs (AMD EPYC, Intel Xeon).", "all-electron runs of the pair at each distance in PySCF: a search of its configurations in r²SCAN, and then LDA, PBE0, ωB97M-V, Hartree–Fock, MP2 and CCSD(T) (2 atoms): 1,811 s on 16 vCPUs (AMD EPYC).", "a search of the pair's configurations, in all-electron Hartree–Fock in PySCF (2 atoms): 94 s on 16 vCPUs (AMD EPYC).", "all-electron r²SCAN single points without spin in PySCF, of the pair and its atoms (2 atoms): 22 s on 16 vCPUs (AMD EPYC)."]}